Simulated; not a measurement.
{"material": "monolayer h-BN on Ag(110)", "family": "monolayer boron nitride on conductors", "design": {"channel": "h-BN", "contact": "Ag", "face": "(110)"}, "system": "monolayer h-BN on Ag(110)", "channel": "h-BN", "contact": "Ag", "contact_structure": "fcc", "contact_face": "(110)", "method": "One unstrained sheet on a slab of the contact, relaxed in r²SCAN+rVV10 by our DFT code, with 0.1 eV of Gaussian smearing, from a structure that the learned potential PET-MAD had chosen and relaxed. The free sheet's HSE06 band edges, with spin–orbit shifts from r²SCAN in VASP, are placed by the electrostatic potential at the sheet's innermost atoms. The values are the cells' weighted mean.", "check_against_measurements": {"summary": "Against published spectra on nine clean conductors (graphite, and faces of Cu, Ni, Pt, Ir, Rh and Ru, such as those of Fernandez et al.), the hole barriers were all too low, by 0.49 eV on average. The change from one contact to another was 0.40 eV off (root mean square), against 0.93 for predicting no change, or 0.39 against 0.52 without Ni. Rh counts at the upper of its two bands, and Ru at an upper band that was read by eye from a figure of Brugger et al. (2008). With the value that they state, the change is 1.14 eV off, against 1.44. A tenth measured contact gave no result. The other properties, the metallic compounds and the layered conductors but graphite weren't compared. These figures are from single relaxations, with no second start close to the contact.", "properties": {"hole barrier": {"bar": "missed, with an error in a change of 1.14 eV if Ru counts at its source's own value, against a bar of 0.40 and 1.44 for predicting no change, though the least resolved change rests on the 0.40 eV that its upper band gives", "least_change_taken_as_resolved": "0.4 eV"}}}, "known_limit": "A grown sheet's large moiré, with its tightly and loosely bound regions, isn't represented. Free h-BN's calculated conduction edge lies at Γ and near the vacuum level, so it is probably a diffuse state outside the sheet, which a contact would move. It was shifted rigidly all the same. The barrier to the sheet's own band at K is about 0.5 eV higher. The relaxation finds one minimum, from a learned potential's choice, though the sheet may have both a close one and a distant one.", "limits": "This is an ideal, clean and static contact to an undoped sheet, unlike a metal that is evaporated straight onto one. The free sheet's edges are moved rigidly, which leaves out the contact's screening of the gap and the mixing of their states. Barriers read from transistors can be far lower. Only pure Fe, Co and Ni have spin, and no charge density wave is looked for. The sheet can shift one thin slab's work function by up to about 0.3 eV.", "definitions": "The electron barrier is the sheet's conduction edge less the Fermi level, and the hole barrier the Fermi level less its valence edge. The spacing is between the two facing planes of atoms. The work of separation parts the two without letting either relax.", "free_sheet": {"structure": "honeycomb", "lattice_A": [2.499, 2.499], "ionisation_energy_eV": 6.576, "electron_affinity_eV": 0.955}, "values": {"electron_barrier_eV": 2.261, "hole_barrier_eV": 3.36, "work_function_of_slab_underside_eV": 4.187, "vacuum_level_change_on_adding_sheet_eV": -0.845, "rigid_work_of_separation_J_per_m2": 0.401, "spacing_between_outer_planes_A": 3.019}, "cells": [{"contact_thickness": "6 planes", "contact_strains": [0.0219, 0.0013], "area_A2": 108.2, "weight": 0.5, "values": {"electron_barrier_eV": 2.226, "hole_barrier_eV": 3.395, "work_function_of_slab_underside_eV": 4.157, "vacuum_level_change_on_adding_sheet_eV": -0.845, "rigid_work_of_separation_J_per_m2": 0.403, "spacing_between_outer_planes_A": 3.006}, "largest_force_eV_per_A": 0.035, "structure_from_learned_potential": {"cell_A": [[-7.498, 4.329, 0.0], [-6.249, -10.823, 0.0], [0.0, 0.0, 24.171]], "symbols": ["B", "N", "B", "N", "B", "N", "B", "N", "B", "N", "B", "N", "B", "N", "B", "N", "B", "N", "B", "N", "B", "N", "B", "N", "B", "N", "B", "N", "B", "N", "B", "N", "B", "N", "B", "N", "B", "N", "B", "N", "Ag", "Ag", "Ag", "Ag", "Ag", "Ag", "Ag", "Ag", "Ag", "Ag", "Ag", "Ag", "Ag", "Ag", "Ag", "Ag", "Ag", "Ag", "Ag", "Ag", "Ag", "Ag", "Ag", "Ag", "Ag", "Ag", "Ag", "Ag", "Ag", "Ag", "Ag", "Ag", "Ag", "Ag", "Ag", "Ag", "Ag", "Ag", "Ag", "Ag", "Ag", "Ag", "Ag", "Ag", "Ag", "Ag", "Ag", "Ag", "Ag", "Ag", "Ag", "Ag", "Ag", "Ag"], "positions_A": [[-11.666, -6.484, 17.145], [-11.666, -5.045, 17.161], [-7.916, -8.65, 17.151], [-7.916, -7.208, 17.147], [-9.164, -6.485, 17.14], [-9.165, -5.04, 17.139], [-10.42, -4.321, 17.157], [-10.418, -2.88, 17.159], [-5.417, -8.654, 17.159], [-5.417, -7.207, 17.139], [-6.668, -6.485, 17.147], [-6.668, -5.044, 17.155], [-7.914, -4.32, 17.156], [-7.915, -2.878, 17.163], [-9.168, -2.159, 17.156], [-9.167, -0.713, 17.129], [-4.165, -6.487, 17.141], [-4.166, -5.043, 17.129], [-5.418, -4.32, 17.15], [-5.418, -2.876, 17.162], [-6.667, -2.156, 17.164], [-6.667, -0.714, 17.16], [-7.915, 0.007, 17.136], [-7.916, 1.453, 17.115], [-2.918, -4.32, 17.129], [-2.917, -2.88, 17.147], [-4.167, -2.157, 17.165], [-4.168, -0.712, 17.162], [-5.42, 0.007, 17.157], [-5.419, 1.451, 17.143], [-6.664, 2.174, 17.132], [-6.666, 3.616, 17.146], [-1.672, -2.155, 17.145], [-1.67, -0.716, 17.171], [-2.915, 0.007, 17.162], [-2.917, 1.451, 17.146], [-4.168, 2.172, 17.142], [-4.167, 3.617, 17.134], [-0.421, 0.007, 17.17], [-0.421, 1.451, 17.163], [-8.05, 1.445, 14.067], [-4.034, 0.708, 14.044], [0.003, 0.0, 14.05], [-8.618, -1.449, 14.056], [-4.592, -2.174, 14.048], [-9.177, -4.341, 14.047], [-5.136, -5.049, 14.048], [-9.734, -7.223, 14.051], [-5.683, -7.94, 14.056], [-2.289, -1.087, 12.761], [-5.768, 2.518, 12.753], [-7.983, -9.022, 12.766], [-2.841, -3.968, 12.76], [-6.326, -0.367, 12.757], [-10.899, -2.527, 12.752], [-6.883, -3.253, 12.762], [-11.459, -5.415, 12.752], [-7.43, -6.141, 12.761], [-4.027, 0.722, 11.231], [-7.498, 4.329, 11.231], [-9.72, -7.215, 11.231], [-4.582, -2.165, 11.231], [-8.054, 1.443, 11.231], [-5.138, -5.051, 11.231], [-8.609, -1.443, 11.231], [-5.693, -7.937, 11.231], [-9.165, -4.329, 11.231], [-5.763, 2.525, 9.825], [-7.984, -9.019, 9.825], [-11.456, -5.411, 9.825], [-6.318, -0.361, 9.825], [-2.291, -1.082, 9.825], [-6.873, -3.247, 9.825], [-2.847, -3.968, 9.825], [-7.429, -6.133, 9.825], [-10.9, -2.525, 9.825], [-7.498, 4.329, 8.308], [-9.72, -7.215, 8.308], [-5.693, -7.937, 8.308], [-8.054, 1.443, 8.308], [-4.027, 0.722, 8.308], [-8.609, -1.443, 8.308], [-4.582, -2.165, 8.308], [-9.165, -4.329, 8.308], [-5.138, -5.051, 8.308], [-7.984, -9.019, 7.0], [-11.456, -5.411, 7.0], [-7.429, -6.133, 7.0], [-2.291, -1.082, 7.0], [-5.763, 2.525, 7.0], [-2.847, -3.968, 7.0], [-6.318, -0.361, 7.0], [-10.9, -2.525, 7.0], [-6.873, -3.247, 7.0]]}, "structure_after_dft": {"cell_A": [[-7.498, 4.329, 0.0], [-6.249, -10.823, 0.0], [0.0, 0.0, 24.171]], "symbols": ["B", "N", "B", "N", "B", "N", "B", "N", "B", "N", "B", "N", "B", "N", "B", "N", "B", "N", "B", "N", "B", "N", "B", "N", "B", "N", "B", "N", "B", "N", "B", "N", "B", "N", "B", "N", "B", "N", "B", "N", "Ag", "Ag", "Ag", "Ag", "Ag", "Ag", "Ag", "Ag", "Ag", "Ag", "Ag", "Ag", "Ag", "Ag", "Ag", "Ag", "Ag", "Ag", "Ag", "Ag", "Ag", "Ag", "Ag", "Ag", "Ag", "Ag", "Ag", "Ag", "Ag", "Ag", "Ag", "Ag", "Ag", "Ag", "Ag", "Ag", "Ag", "Ag", "Ag", "Ag", "Ag", "Ag", "Ag", "Ag", "Ag", "Ag", "Ag", "Ag", "Ag", "Ag", "Ag", "Ag", "Ag", "Ag"], "positions_A": [[-11.665, -6.482, 17.045], [-11.665, -5.042, 17.08], [-7.917, -8.649, 17.078], [-7.916, -7.206, 17.07], [-9.163, -6.484, 17.042], [-9.165, -5.039, 17.05], [-10.419, -4.319, 17.063], [-10.417, -2.877, 17.081], [-5.417, -8.652, 17.072], [-5.418, -7.207, 17.06], [-6.669, -6.484, 17.057], [-6.666, -5.042, 17.069], [-7.913, -4.318, 17.063], [-7.916, -2.876, 17.087], [-9.167, -2.158, 17.062], [-9.166, -0.713, 17.043], [-4.166, -6.486, 17.053], [-4.168, -5.042, 17.042], [-5.418, -4.319, 17.054], [-5.417, -2.876, 17.082], [-6.667, -2.154, 17.079], [-6.667, -0.712, 17.082], [-7.914, 0.007, 17.035], [-7.916, 1.453, 17.01], [-2.918, -4.319, 17.038], [-2.918, -2.878, 17.064], [-4.166, -2.155, 17.074], [-4.167, -0.712, 17.096], [-5.419, 0.009, 17.073], [-5.417, 1.453, 17.06], [-6.663, 2.175, 17.028], [-6.666, 3.618, 17.047], [-1.671, -2.154, 17.045], [-1.668, -0.713, 17.091], [-2.916, 0.009, 17.088], [-2.917, 1.452, 17.086], [-4.167, 2.172, 17.051], [-4.166, 3.618, 17.034], [-0.42, 0.009, 17.071], [-0.419, 1.452, 17.097], [-8.049, 1.442, 14.063], [-4.036, 0.721, 14.05], [0.011, 0.002, 14.057], [-8.623, -1.445, 14.058], [-4.579, -2.165, 14.054], [-9.183, -4.336, 14.058], [-5.119, -5.046, 14.054], [-9.74, -7.222, 14.057], [-5.675, -7.933, 14.057], [-2.286, -1.078, 12.787], [-5.769, 2.52, 12.768], [-7.981, -9.015, 12.792], [-2.84, -3.962, 12.771], [-6.326, -0.369, 12.778], [-10.897, -2.525, 12.767], [-6.879, -3.252, 12.797], [-11.458, -5.413, 12.767], [-7.43, -6.134, 12.8], [-4.027, 0.722, 11.271], [-7.498, 4.329, 11.271], [-9.72, -7.215, 11.271], [-4.582, -2.165, 11.271], [-8.054, 1.443, 11.271], [-5.138, -5.051, 11.271], [-8.609, -1.443, 11.271], [-5.693, -7.937, 11.271], [-9.165, -4.329, 11.271], [-5.763, 2.525, 9.895], [-7.984, -9.019, 9.895], [-11.456, -5.411, 9.895], [-6.318, -0.361, 9.895], [-2.291, -1.082, 9.895], [-6.873, -3.247, 9.895], [-2.847, -3.968, 9.895], [-7.429, -6.133, 9.895], [-10.9, -2.525, 9.895], [-7.498, 4.329, 8.387], [-9.72, -7.215, 8.387], [-5.693, -7.937, 8.387], [-8.054, 1.443, 8.387], [-4.027, 0.722, 8.387], [-8.609, -1.443, 8.387], [-4.582, -2.165, 8.387], [-9.165, -4.329, 8.387], [-5.138, -5.051, 8.387], [-7.984, -9.019, 7.108], [-11.456, -5.411, 7.108], [-7.429, -6.133, 7.108], [-2.291, -1.082, 7.108], [-5.763, 2.525, 7.108], [-2.847, -3.968, 7.108], [-6.318, -0.361, 7.108], [-10.9, -2.525, 7.108], [-6.873, -3.247, 7.108]]}}, {"contact_thickness": "7 planes", "contact_strains": [0.0219, 0.0013], "area_A2": 108.2, "weight": 0.5, "values": {"electron_barrier_eV": 2.296, "hole_barrier_eV": 3.324, "work_function_of_slab_underside_eV": 4.217, "vacuum_level_change_on_adding_sheet_eV": -0.845, "rigid_work_of_separation_J_per_m2": 0.399, "spacing_between_outer_planes_A": 3.031}, "largest_force_eV_per_A": 0.02, "structure_from_learned_potential": {"cell_A": [[-7.498, 4.329, 0.0], [-6.249, -10.823, 0.0], [0.0, 0.0, 25.611]], "symbols": ["B", "N", "B", "N", "B", "N", "B", "N", "B", "N", "B", "N", "B", "N", "B", "N", "B", "N", "B", "N", "B", "N", "B", "N", "B", "N", "B", "N", "B", "N", "B", "N", "B", "N", "B", "N", "B", "N", "B", "N", "Ag", "Ag", "Ag", "Ag", "Ag", "Ag", "Ag", "Ag", "Ag", "Ag", "Ag", "Ag", "Ag", "Ag", "Ag", "Ag", "Ag", "Ag", "Ag", "Ag", "Ag", "Ag", "Ag", "Ag", "Ag", "Ag", "Ag", "Ag", "Ag", "Ag", "Ag", "Ag", "Ag", "Ag", "Ag", "Ag", "Ag", "Ag", "Ag", "Ag", "Ag", "Ag", "Ag", "Ag", "Ag", "Ag", "Ag", "Ag", "Ag", "Ag", "Ag", "Ag", "Ag", "Ag", "Ag", "Ag", "Ag", "Ag", "Ag", "Ag", "Ag", "Ag", "Ag"], "positions_A": [[-24.595, -12.97, 18.578], [-24.593, -11.531, 18.611], [-20.846, -15.136, 18.593], [-20.844, -13.693, 18.578], [-22.09, -12.97, 18.566], [-22.091, -11.528, 18.581], [-23.345, -10.808, 18.61], [-23.345, -9.364, 18.606], [-18.341, -15.137, 18.605], [-18.342, -13.693, 18.59], [-19.594, -12.972, 18.58], [-19.593, -11.527, 18.567], [-20.843, -10.806, 18.578], [-20.843, -9.366, 18.593], [-22.092, -8.646, 18.596], [-22.092, -7.199, 18.571], [-17.094, -12.971, 18.592], [-17.092, -11.529, 18.582], [-18.341, -10.806, 18.572], [-18.343, -9.361, 18.567], [-19.598, -8.642, 18.584], [-19.595, -7.201, 18.584], [-20.84, -6.479, 18.567], [-20.841, -5.035, 18.554], [-15.846, -10.806, 18.579], [-15.844, -9.365, 18.585], [-17.09, -8.641, 18.584], [-17.092, -7.199, 18.59], [-18.345, -6.48, 18.58], [-18.344, -5.034, 18.552], [-19.593, -4.312, 18.554], [-19.592, -2.872, 18.576], [-14.595, -8.641, 18.58], [-14.595, -7.198, 18.596], [-15.844, -6.477, 18.595], [-15.845, -5.036, 18.592], [-17.092, -4.314, 18.564], [-17.093, -2.868, 18.546], [-13.344, -6.478, 18.599], [-13.345, -5.033, 18.602], [-8.056, 1.447, 15.495], [-4.036, 0.718, 15.5], [-0.008, -0.009, 15.496], [-8.603, -1.446, 15.504], [-4.592, -2.176, 15.493], [-9.165, -4.33, 15.498], [-5.146, -5.057, 15.499], [-9.717, -7.213, 15.513], [-5.697, -7.949, 15.492], [-2.299, -1.085, 14.211], [-5.759, 2.525, 14.209], [-7.99, -9.023, 14.206], [-2.847, -3.975, 14.208], [-6.32, -0.363, 14.204], [-10.899, -2.528, 14.215], [-6.878, -3.251, 14.204], [-11.454, -5.418, 14.211], [-7.432, -6.139, 14.206], [-4.027, 0.722, 12.686], [-7.498, 4.329, 12.686], [-9.72, -7.215, 12.686], [-4.582, -2.165, 12.686], [-8.054, 1.443, 12.686], [-5.138, -5.051, 12.686], [-8.609, -1.443, 12.686], [-5.693, -7.937, 12.686], [-9.165, -4.329, 12.686], [-5.763, 2.525, 11.25], [-7.984, -9.019, 11.25], [-11.456, -5.411, 11.25], [-6.318, -0.361, 11.25], [-2.291, -1.082, 11.25], [-6.873, -3.247, 11.25], [-2.847, -3.968, 11.25], [-7.429, -6.133, 11.25], [-10.9, -2.525, 11.25], [-7.498, 4.329, 9.819], [-9.72, -7.215, 9.819], [-5.693, -7.937, 9.819], [-8.054, 1.443, 9.819], [-4.027, 0.722, 9.819], [-8.609, -1.443, 9.819], [-4.582, -2.165, 9.819], [-9.165, -4.329, 9.819], [-5.138, -5.051, 9.819], [-7.984, -9.019, 8.305], [-11.456, -5.411, 8.305], [-7.429, -6.133, 8.305], [-2.291, -1.082, 8.305], [-5.763, 2.525, 8.305], [-2.847, -3.968, 8.305], [-6.318, -0.361, 8.305], [-10.9, -2.525, 8.305], [-6.873, -3.247, 8.305], [-9.72, -7.215, 7.0], [-5.693, -7.937, 7.0], [-9.165, -4.329, 7.0], [-4.027, 0.722, 7.0], [-7.498, 4.329, 7.0], [-4.582, -2.165, 7.0], [-8.054, 1.443, 7.0], [-5.138, -5.051, 7.0], [-8.609, -1.443, 7.0]]}, "structure_after_dft": {"cell_A": [[-7.498, 4.329, 0.0], [-6.249, -10.823, 0.0], [0.0, 0.0, 25.611]], "symbols": ["B", "N", "B", "N", "B", "N", "B", "N", "B", "N", "B", "N", "B", "N", "B", "N", "B", "N", "B", "N", "B", "N", "B", "N", "B", "N", "B", "N", "B", "N", "B", "N", "B", "N", "B", "N", "B", "N", "B", "N", "Ag", "Ag", "Ag", "Ag", "Ag", "Ag", "Ag", "Ag", "Ag", "Ag", "Ag", "Ag", "Ag", "Ag", "Ag", "Ag", "Ag", "Ag", "Ag", "Ag", "Ag", "Ag", "Ag", "Ag", "Ag", "Ag", "Ag", "Ag", "Ag", "Ag", "Ag", "Ag", "Ag", "Ag", "Ag", "Ag", "Ag", "Ag", "Ag", "Ag", "Ag", "Ag", "Ag", "Ag", "Ag", "Ag", "Ag", "Ag", "Ag", "Ag", "Ag", "Ag", "Ag", "Ag", "Ag", "Ag", "Ag", "Ag", "Ag", "Ag", "Ag", "Ag", "Ag"], "positions_A": [[-24.596, -12.968, 18.509], [-24.594, -11.527, 18.549], [-20.846, -15.134, 18.534], [-20.844, -13.691, 18.522], [-22.09, -12.968, 18.494], [-22.093, -11.526, 18.511], [-23.346, -10.805, 18.532], [-23.345, -9.362, 18.555], [-18.343, -15.135, 18.546], [-18.344, -13.692, 18.545], [-19.594, -12.971, 18.514], [-19.593, -11.526, 18.501], [-20.844, -10.803, 18.509], [-20.844, -9.363, 18.539], [-22.093, -8.643, 18.533], [-22.094, -7.198, 18.524], [-17.095, -12.97, 18.538], [-17.095, -11.527, 18.532], [-18.342, -10.805, 18.508], [-18.344, -9.36, 18.517], [-19.597, -8.639, 18.525], [-19.595, -7.198, 18.54], [-20.842, -6.477, 18.516], [-20.844, -5.033, 18.508], [-15.847, -10.805, 18.522], [-15.845, -9.362, 18.533], [-17.092, -8.639, 18.527], [-17.094, -7.196, 18.547], [-18.346, -6.478, 18.525], [-18.345, -5.033, 18.509], [-19.594, -4.31, 18.503], [-19.594, -2.869, 18.526], [-14.597, -8.64, 18.52], [-14.596, -7.196, 18.544], [-15.845, -6.474, 18.54], [-15.845, -5.032, 18.542], [-17.093, -4.314, 18.501], [-17.094, -2.868, 18.479], [-13.345, -6.476, 18.536], [-13.346, -5.032, 18.556], [-8.046, 1.449, 15.492], [-4.033, 0.719, 15.496], [0.001, -0.0, 15.491], [-8.601, -1.438, 15.495], [-4.588, -2.172, 15.495], [-9.159, -4.326, 15.494], [-5.147, -5.056, 15.495], [-9.717, -7.215, 15.502], [-5.696, -7.938, 15.488], [-2.295, -1.084, 14.198], [-5.758, 2.529, 14.191], [-7.988, -9.022, 14.196], [-2.847, -3.97, 14.198], [-6.315, -0.36, 14.192], [-10.898, -2.523, 14.198], [-6.875, -3.246, 14.191], [-11.452, -5.41, 14.198], [-7.432, -6.135, 14.19], [-4.027, 0.722, 12.707], [-7.498, 4.329, 12.707], [-9.72, -7.215, 12.707], [-4.582, -2.165, 12.707], [-8.054, 1.443, 12.707], [-5.138, -5.051, 12.707], [-8.609, -1.443, 12.707], [-5.693, -7.937, 12.707], [-9.165, -4.329, 12.707], [-5.763, 2.525, 11.283], [-7.984, -9.019, 11.283], [-11.456, -5.411, 11.283], [-6.318, -0.361, 11.283], [-2.291, -1.082, 11.283], [-6.873, -3.247, 11.283], [-2.847, -3.968, 11.283], [-7.429, -6.133, 11.283], [-10.9, -2.525, 11.283], [-7.498, 4.329, 9.864], [-9.72, -7.215, 9.864], [-5.693, -7.937, 9.864], [-8.054, 1.443, 9.864], [-4.027, 0.722, 9.864], [-8.609, -1.443, 9.864], [-4.582, -2.165, 9.864], [-9.165, -4.329, 9.864], [-5.138, -5.051, 9.864], [-7.984, -9.019, 8.375], [-11.456, -5.411, 8.375], [-7.429, -6.133, 8.375], [-2.291, -1.082, 8.375], [-5.763, 2.525, 8.375], [-2.847, -3.968, 8.375], [-6.318, -0.361, 8.375], [-10.9, -2.525, 8.375], [-6.873, -3.247, 8.375], [-9.72, -7.215, 7.074], [-5.693, -7.937, 7.074], [-9.165, -4.329, 7.074], [-4.027, 0.722, 7.074], [-7.498, 4.329, 7.074], [-4.582, -2.165, 7.074], [-8.054, 1.443, 7.074], [-5.138, -5.051, 7.074], [-8.609, -1.443, 7.074]]}}], "run_times": ["starting structure from the learned potential PET-MAD, 2 runs (94 to 103 atoms): 50 to 64 s each on 16 vCPUs (AMD EPYC, Intel Xeon).", "r²SCAN+rVV10 relaxation in our DFT code (94 atoms): 489 s on 16 vCPUs (Intel Xeon).", "r²SCAN+rVV10 single point in our DFT code, 2 runs (94 to 103 atoms): 115 to 143 s each on 60 vCPUs (AMD EPYC).", "r²SCAN+rVV10 single points on the whole and its two parts in our DFT code (94 atoms): 200 s on 16 vCPUs (AMD EPYC).", "r²SCAN+rVV10 relaxation in our DFT code (103 atoms): 337 s on 60 vCPUs (AMD EPYC).", "r²SCAN+rVV10 single points on the whole and its two parts in our DFT code (103 atoms): 124 s on 60 vCPUs (AMD EPYC)."]}